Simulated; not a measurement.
{"formula": "Sc5PdCu4", "space_group": "P4/mmm", "property": "relaxed structure and formation energy", "method": {"name": "r²SCAN", "program": "dft", "known_error": "On alloys and other crystals with few anions or none in our tests, it missed measured formation enthalpies by 0.05 eV per atom and volumes by 1.5% on average. Its competing phases and elements may have used any of our builds. Put on one zero, their energies agreed within 0.13 meV per atom in nine of ten, but about one magnetic run in fifty ended in another state."}, "notes": ["A learned potential took the relaxation's first steps, and DFT finished it. No distortion of lower symmetry was looked for, except any that an order of spins or orbitals brings, so the crystal may be unstable against one.", "The hull is built from a list of measured and predicted phases of these elements, in the same method. Most of those were relaxed by a learned potential and then loosely by DFT, which in a few left the potential's cell as it was.", "In our tests the cohesive energies of 22 transition metals missed by 0.4 eV per atom on average, and a compound carries its elements' errors in proportion.", "The states at the Fermi level are averaged over about 0.1 eV.", "A label such as Sc1 counts that element's sites, in the structure's order.", "The formation energy is relative to hcp Sc (ferromagnetic in r²SCAN, unlike the real metal; the moments lower that metal by about 40 meV per Sc atom), fcc Pd (ferromagnetic in r²SCAN, unlike the real metal; the moments lower that metal by about 10 meV per Pd atom) and fcc Cu.", "Our list of phases has no other structure of this formula, so none was compared."], "structure": {"cell": {"a": 3.247, "c": 16.248}, "sites": [["Sc", "1a", 0, 0, 0], ["Sc", "2g", 0, 0, 0.1987], ["Sc", "2g", 0, 0, 0.397], ["Pd", "1d", 0.5, 0.5, 0.5], ["Cu", "2h", 0.5, 0.5, 0.0982], ["Cu", "2h", 0.5, 0.5, 0.2985]], "relaxed_in": "r²SCAN", "before_relaxation": {"source": "a calculated one from the Alexandria database", "space_group": "P4/mmm", "cell": {"a": 3.256, "c": 16.505}, "sites": [["Sc", "1a", 0, 0, 0], ["Sc", "2g", 0, 0, 0.1989], ["Sc", "2g", 0, 0, 0.3973], ["Pd", "1d", 0.5, 0.5, 0.5], ["Cu", "2h", 0.5, 0.5, 0.0989], ["Cu", "2h", 0.5, 0.5, 0.2981]]}}, "values": {"formation_energy_eV_per_atom": -0.396, "energy_above_hull_meV_per_atom": 2, "cohesive_energy_eV_per_atom": 4.38, "band_gap_eV": 0.0, "states_at_fermi_level_per_eV_per_atom": 0.62, "unenhanced_sommerfeld_coefficient_mJ_per_K2_per_mol_of_atoms": 1.47, "density_g_per_cm3": 5.67, "volume_Å3_per_atom": 17.14, "magnetic_order": "none", "dimensions_of_bonding": 3, "is_polar": false, "nearest_neighbours_Å": {"Sc–Cu": 2.8, "Sc–Pd": 2.84}, "neighbours": {"Sc1": "8 Cu at 2.80 Å and 6 Sc (2 at 3.23 and 4 at 3.25 Å)", "Sc2": "8 Cu (4 at 2.81 and 4 at 2.82 Å) and 6 Sc (1 at 3.22, 1 at 3.23 and 4 at 3.25 Å)", "Sc3": "4 Cu at 2.80 Å, 4 Pd at 2.84 Å and 6 Sc (1 at 3.22, 4 at 3.25 and 1 at 3.35 Å)", "Pd": "8 Sc at 2.84 Å, 4 Pd at 3.25 Å and 2 Cu at 3.27 Å", "Cu1": "8 Sc (4 at 2.80 and 4 at 2.82 Å) and 6 Cu (1 at 3.19 and 5 at 3.25 Å)", "Cu2": "8 Sc (4 at 2.80 and 4 at 2.81 Å), 5 Cu at 3.25 Å and 1 Pd at 3.27 Å"}, "lowest_mixture_of_other_formulas": [{"formula": "Sc6PdCu5", "space_group": "Cmmm", "share_of_atoms": 0.943, "formation_energy_eV_per_atom": -0.378, "structure_is_from": "Alexandria"}, {"formula": "Sc4Pd3Cu", "space_group": "P4/mmm", "share_of_atoms": 0.057, "formation_energy_eV_per_atom": -0.749, "structure_is_from": "Alexandria"}], "energy_above_that_mixture_meV_per_atom": 2}, "notes_on_the_results": {"notes": ["The relaxed crystal is itself among the listed phases, one from Alexandria.", "No lower state came from starting with parallel or opposed spins."]}, "run_times": {"relaxation_and_ground_state": ["The learned potential PET-MAD, first guess at the structure, which DFT may not use (10 atoms): 13 s on 4 vCPUs (AMD EPYC).", "r²SCAN single point, 10 runs (10 atoms): from 10 s (50 k-points, spin-polarised) to 26 s (256 k-points, spin-polarised, light settings) on 4 vCPUs (AMD EPYC), summing to 2.9 min.", "r²SCAN single point, 2 runs (20 atoms, 128 k-points, spin-polarised, light settings): 13 to 19 s each on 16 vCPUs (AMD EPYC).", "r²SCAN relaxation, 2 runs (10 atoms, 4 steps): 11 s (256 k-points) and 14 s (484 k-points) on 16 vCPUs (AMD EPYC).", "r²SCAN single point with band energies (10 atoms, 288 k-points, bands at 141 k-points): 14 s on 16 vCPUs (AMD EPYC).", "Together these used 31 vCPU-minutes."]}}